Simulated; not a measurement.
{"formula": "Sb3Te2S2", "space_group": "C2/m", "property": "Mössbauer parameters", "of": {"nucleus": "121Sb"}, "method": {"name": "r²SCAN+rVV10", "program": "dft", "known_error": "In our tests its isomer shifts missed 16 measured ones by 0.5 mm/s on average, and its quadrupole couplings missed 83 measured ones of various elements, three of them Sb's, by 10% in the median."}, "notes": ["The parameters are for atoms at rest. Velocities are for the γ ray of 37.13 keV. The coupling is eQVzz, for the ground level's tabulated quadrupole moment Q of −543 mb (Stone, IAEA, INDC(NDS)-0833, 2021). A site's number counts its element's sites in the structure's order.", "The isomer shift is against InSb, from the density at the nucleus by a straight line that is fitted to the measured shifts of 16 sites. In our tests that line put InSb itself at +0.47 mm/s, and not at zero. How well it ranks similar crystals hasn't been tested.", "Spin–orbit coupling is left out, which can move the gradients at and beside Sb and Te. In our tests it moved some heavy elements' by next to nothing, and Bi's in Bi₂Se₃ by over half."], "structure": {"cell": {"a": 14.147, "b": 4.415, "c": 6.873, "beta": 106.41}, "sites": [["Sb", "2a", 0, 0, 0], ["Sb", "4i", 0.2545, 0, 0.7504], ["Te", "4i", 0.3935, 0, 0.1741], ["S", "4i", 0.1521, 0, 0.3395]], "relaxed_in": "r²SCAN+rVV10", "starting_structure": "a calculated one from the Alexandria database"}, "values": {"sites": {"Sb1": {"isomer_shift_mm_per_s": -5.89, "quadrupole_coupling_mm_per_s": -9.19, "Vzz_1e21_V_per_m2": 21.0, "asymmetry": 0.31, "Vzz_axis": "towards a neighbouring S"}, "Sb2": {"isomer_shift_mm_per_s": -6.59, "quadrupole_coupling_mm_per_s": 5.57, "Vzz_1e21_V_per_m2": -12.7, "asymmetry": 0.07, "Vzz_axis": "at 54° to its shortest bond (to S)"}}, "mean_isomer_shift_mm_per_s": -6.36}, "ground_state": {"method": "r²SCAN+rVV10", "program": "dft", "energy_above_hull_meV_per_atom": 119, "magnetic_order": "none"}, "notes_on_the_results": {"notes": ["By Löwdin's projections, Sb1's valence shell holds 1.90 s and 2.72 p electrons, of which the p orbital along the axis of Vzz holds 0.74 electrons, and the two across it 0.99 each on average; Sb2's valence shell holds 1.92 s and 2.59 p electrons, of which the p orbital along the axis of Vzz holds 0.95 electrons, and the two across it 0.82 each on average. These counts move charge from anions to cations, so they compare only between sites with like neighbours, and to about 0.03 electron. In our tests such counts followed large changes of a gradient, but not always those of about 10%. In a few test crystals an s electron was worth about −19 mm/s of shift, and a p electron +1."]}, "run_times": {"this_property": ["r²SCAN+rVV10 single point with electric field gradients, 2 runs (7 atoms): 16 s (1,024 k-points) and 27 s (1,920 k-points) on 16 vCPUs (AMD EPYC).", "r²SCAN+rVV10 single point (7 atoms, 432 k-points): 13 s on 16 vCPUs (AMD EPYC).", "Together these used 15 vCPU-minutes."]}}